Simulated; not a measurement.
{"formula": "RbBa2ReN4", "space_group": "Pmn2_1", "property": "effective masses", "method": {"name": "r²SCAN without spin–orbit coupling or phonons, as the bare bands' conductivity masses, averaged over each edge's carriers at 300 K", "program": "The DFT code and BoltzTraP2 26.3.1", "known_error": "We have no test on bands as narrow as its holes', whose masses depend strongly on the functional, and whose real carriers often hop as small polarons, while in our tests the electrons' masses of 12 semiconductors were 8% off HSE06's."}, "notes": ["A carrier's mass is the harmonic mean over directions.", "The distance to the next band is the least at one k-point, among the states within 0.1 eV of the edge.", "Coordinates of k are in the reciprocal axes of the conventional cell.", "The remaining notes are on the crystal's structure and ground state.", "The gap in r²SCAN is typically 20 to 30% too narrow, by our tests."], "structure": {"cell": {"a": 8.667, "b": 6.253, "c": 6.047}, "sites": [["Rb", "2a", 0, 0.1649, 0], ["Ba", "4b", 0.2425, 0.7054, -0.004], ["Re", "2a", 0, 0.7291, 0.5247], ["N", "2a", 0, 0.523, 0.7361], ["N", "2a", 0, 0.5897, 0.2568], ["N", "4b", 0.1742, 0.8837, 0.5662]], "relaxed_in": "r²SCAN", "starting_structure": "a calculated one from the Alexandria database"}, "values": {"electron_mass_mₑ": 0.91, "electron_masses_by_direction_mₑ": {"along c": 0.57, "along a": 0.85, "along b": 2.7}, "electron_density_of_states_mass_mₑ": 1.3, "effective_density_of_conduction_states_at_300_K_per_cm3": 3.7e+19, "conduction_bottom_at": "Γ", "distance_to_the_next_conduction_band_eV": 0.46, "hole_mass_mₑ": 4.8, "hole_masses_by_direction_mₑ": {"along a": 3.5, "along c": 3.9, "along b": 12}, "hole_density_of_states_mass_mₑ": 6.0, "effective_density_of_valence_states_at_300_K_per_cm3": 3.7e+20, "valence_top_at": "near k = (0, 0.17, 0)", "distance_to_the_next_valence_band_eV": 0.0}, "ground_state": {"method": "r²SCAN", "program": "dft", "energy_above_hull_meV_per_atom": 24, "magnetic_order": "none"}, "notes_on_the_results": {"notes": ["The remaining notes are on the crystal's structure and ground state.", "The crystal lies 24 meV per atom above another structure of this formula, one built by analogy with a form of LiBa₂ReN₄, in space group P2_1."]}, "run_times": {"this_property": ["r²SCAN single point with band energies, 5 runs (16 atoms, 36 k-points): from 11 s (bands at 42 k-points) to 54 s (bands at 320 k-points) on 16 vCPUs (Intel Xeon), summing to 2.6 min.", "r²SCAN single point with band energies (16 atoms, 36 k-points, bands at 1 k-point): 21 s on 4 vCPUs (Intel Xeon).", "BoltzTraP2, band interpolation and Boltzmann transport (16 atoms, 7 bands, 489 irreducible k-points): 4 s on 4 vCPUs (Intel Xeon).", "Together these used 43 vCPU-minutes."]}}